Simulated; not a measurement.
{"formula": "AgGaS2", "space_group": "Pna2_1", "property": "piezoelectric response", "method": {"name": "r²SCAN, from the Berry phases and stresses of strained cells, the Born charges and the vibrations at Γ, at 0 K", "program": "dft", "known_error": "In our tests of r²SCAN on three crystals like wurtzite, d₃₃ was 2 to 20% from the measured one, and a soft crystal's coefficients, or those whose electrons' and atoms' parts largely cancel, can be much further off."}, "notes": ["The coefficients are the independent ones of one domain, in Voigt's notation, with x along a and y in the plane of a and b. e is for a held strain, and d for a free crystal. Both change sign in the inverted crystal.", "The remaining notes are on the crystal's structure and ground state.", "r²SCAN puts Cu's and Ag's filled d levels too high, so such a compound's gap is typically 0.6 to 1.1 eV too narrow, and can close."], "structure": {"cell": {"a": 6.631, "b": 8.043, "c": 6.478}, "sites": [["Ag", "4a", 0.0856, 0.1263, 0], ["Ga", "4a", 0.0689, 0.6261, 0.008], ["S", "4a", 0.0589, 0.6083, 0.6545], ["S", "4a", 0.1001, 0.1404, 0.6097]], "relaxed_in": "r²SCAN", "starting_structure": "a guess, made by putting other elements into another crystal's structure, and relaxing or resizing it with learned potentials"}, "values": {"largest_longitudinal_e_C_per_m2": 0.3, "largest_longitudinal_d_pC_per_N": 5.0, "largest_shear_d_pC_per_N": 8.8, "size_of_hydrostatic_d_pC_per_N": 0.8, "largest_longitudinal_g_mV_m_per_N": 60.7, "largest_thickness_coupling_k2_percent": 0.9, "largest_shear_thickness_coupling_k2_percent": 2.3, "largest_clamped_film_e31f_C_per_m2": 0.32, "largest_harvesting_figure_GPa": 1.3, "e_C_per_m2": {"e15": 0.15, "e24": 0.16, "e31": 0.2, "e32": 0.17, "e33": -0.3}, "d_pC_per_N": {"d15": 8.8, "d24": 7.4, "d31": 3.3, "d32": 2.5, "d33": -5.0}, "elastic_constants_GPa": {"C11": 90.4, "C12": 54.6, "C13": 48.4, "C22": 96.4, "C23": 50.9, "C33": 117, "C44": 21.0, "C55": 17.5, "C66": 19.0}}, "ground_state": {"method": "r²SCAN", "program": "dft", "energy_above_hull_meV_per_atom": 0, "magnetic_order": "none"}, "notes_on_the_results": {"notes": ["The longitudinal e is largest in size along c, at −0.30 C/m². Of that, +0.64 comes from the electrons with the atoms held, and −0.94 from the atoms' shifts.", "A plate's most nearly longitudinal thickness vibration has a coupling k² of up to 0.9%, with the plate's normal along c. Along it, the static permittivity with the cell held is 9.1, and the stiffness against stretching is 117 GPa. A shear thickness vibration's k² is up to 2.3%, with the normal along (x, y, z) = (0.53, 0.00, 0.85). Its motion is along (x, y, z) = (0.91, 0.00, −0.41), with an e of 0.21 C/m² in size and a stiffness at zero field of 24.3 GPa. The static permittivity along that normal is 9.0.", "In a film that its substrate holds in the plane, the transverse coefficient e₃₁,f, which is the charge on its faces for a stretch in the plane, is up to 0.32 C/m² in size, with the film's normal along c. With that normal, e₃₁,f is +0.32 C/m² for a stretch along (x, y, z) = (1.00, 0.00, 0.00), against +0.30 for one across that. Of the +0.32, −0.53 comes from the electrons with the atoms held, and +0.85 from the atoms' shifts, to which the vibration at 306 cm⁻¹ (63% S and 36% Ga, by kinetic energy) gives +0.57. The harvesting figure e₃₁,f²/ε is up to 1.3 GPa, with the normal along c, where the film's relative permittivity is 9.1.", "In size, the largest longitudinal d is 5.0 pC/N, along c. The largest voltage coefficient g of a plate with electrodes on its faces, which is d over the free crystal's permittivity, both along its normal, is 60.7 mV m/N, along c. The largest shear coefficient of any cut is 8.8 pC/N in size, with the field along a, and the shear in a plane that contains the field. The hydrostatic coefficient, which is the polarisation that an equal pressure on all sides gives, is 0.8 pC/N in size. For a field along the polar axis, in whichever sense gives the larger result, the least of the three principal strain coefficients is −3.3 pC/N."]}, "run_times": {"this_property": ["r²SCAN DFPT Γ-point phonons, permittivity and Born charges with their ground state (16 atoms, 48 k-points, further k-points of its own for the field's response): 1.9 min on 16 vCPUs (AMD EPYC).", "r²SCAN single point with Berry-phase polarisation, 4 runs (16 atoms, 100 k-points): 23 to 42 s each on 4 vCPUs (AMD EPYC), summing to 2.3 min.", "r²SCAN single point with Berry-phase polarisation, 3 runs (16 atoms, 100 k-points): 13 to 17 s each on 16 vCPUs (AMD EPYC), summing to 46 s.", "Together these used 51 vCPU-minutes."]}}